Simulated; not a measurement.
{"formula": "TiRuPt", "space_group": "Amm2", "property": "Bader charges", "method": {"name": "r²SCAN, with Bader's analysis of the density", "program": "our DFT code", "known_error": "In our tests on over 100 crystals, our DFT code's and VASP's mean charges of an element differed by 0.01 e in the median, and by about 0.3 e at most, in perchlorates, where our DFT code's match a calculation with all the electrons."}, "notes": ["Sites are numbered by element in the order of the structure's list, and are given only where an element's atoms differ by 0.05 e or more.", "A Bader charge is not an oxidation state: in a salt it's usually smaller, and in an alloy it also counts how the atoms share the space.", "Our own script averages the atoms' charges, and gives any maximum of the density on a bond between two like atoms of a non-metal or metalloid to those atoms.", "Electrons between the atoms, as in an electride, count as an atom's unless the density has a maximum there.", "The values leave out spin–orbit coupling."], "structure": {"cell": {"a": 3.725, "b": 3.958, "c": 11.933}, "sites": [["Ti", "2a", 0, 0, 0], ["Ti", "2a", 0, 0, 0.3086], ["Ru", "2b", 0.5, 0, 0.1549], ["Ru", "2b", 0.5, 0, 0.4902], ["Pt", "2a", 0, 0, 0.6544], ["Pt", "2b", 0.5, 0, 0.8239]], "relaxed_in": "r²SCAN", "starting_structure": "a calculated one from the Alexandria database"}, "values": {"mean_charges_e": {"Ti": 1.53, "Ru": -0.46, "Pt": -1.07}, "charges_of_unlike_sites_e": {"Ru1": -0.31, "Ru2": -0.61, "Pt1": -0.89, "Pt2": -1.25}, "mean_basin_volumes_Å3": {"Ti": 9.1, "Ru": 16.2, "Pt": 18.6}}, "ground_state": {"method": "r²SCAN", "program": "our DFT code", "energy_above_hull_meV_per_atom": 74, "magnetic_order": "none"}, "run_times": {"this_property": ["Our DFT code, r²SCAN single point with Bader charges (6 atoms, 972 k-points): 57 s on 4 vCPUs (Intel Xeon)."]}}